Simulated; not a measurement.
{"formula": "Ca3As4", "space_group": "Fdd2", "property": "phonon spectrum", "method": {"name": "harmonic phonons by finite displacements in r²SCAN+rVV10", "program": "The DFT code for the forces and phonopy 4.13 for the interpolation, with our own scripts for the force constants and sums", "known_error": "In our tests of r²SCAN on insulators without moments, the highest optical frequency at Γ, without any longitudinal shift, was typically 1.3% from the measured one (91 crystals) and the entropy at 298 K 1.2% (62), with nine in ten within about 6 and 4%, but one soft polar mode was 30% too low."}, "notes": ["The force constants are from frozen waves at 5 distinct wavevectors, on a superlattice that is at least 11 Å across.", "The LO–TO splitting is from Born charges and ε∞ found by perturbation theory with r²SCAN.", "The optical frequencies at Γ are without the shift of the longitudinal modes.", "The sums over the modes are given whether or not the crystal survives to each temperature, and leave out anharmonicity and thermal expansion.", "An instability between the calculated wavevectors could be missed, as could a weak one to a uniform strain.", "The Debye temperature is that of a Debye spectrum with the same mean frequency, and can lie far from the usual one, which rests on the sound waves.", "The dispersion's lines are in the reciprocal axes of the conventional cell, and run from Γ up to the wave that doubles the primitive cell. A point with * is interpolated, which is least sure for the lowest branches, and can make a real mode imaginary. At ζ = 0 the longitudinal modes have their shift for that direction.", "Wavevectors q are in the reciprocal axes of the conventional cell. After ≡ comes the shortest equivalent one."], "caution": "The crystal's structure or ground state is in some doubt; see the notes after the results.", "values": {"has_imaginary_modes": false, "highest_frequency_cm-1": 252, "optical_frequencies_at_gamma_cm-1": [72, 73, 74, 89, 93, 96, 97, 102, 104, 112, 118, 133, 134, 137, 139, 140, 143, 145, 148, 161, 165, 173, 176, 177, 181, 187, 189, 193, 194, 200, 200, 211, 212, 219, 221, 240, 241, 247, 249], "highest_longitudinal_frequency_at_gamma_cm-1": 252, "frequencies_at_zone_boundary_cm-1": {"q = (0, 1, 0)": [46, 46, 53, 53, 84, 84, 87, 87, 98, 98, 103, 103, 104, 104, 127, 127, 137, 137, 146, 146, 147, 147, 165, 165, 172, 172, 178, 178, 186, 186, 195, 195, 210, 210, 212, 212, 229, 229, 243, 243, 249, 249], "q = (1, 0, 0)": [54, 54, 60, 60, 78, 78, 82, 82, 94, 94, 103, 103, 118, 118, 122, 122, 138, 138, 141, 141, 157, 157, 169, 169, 172, 172, 183, 183, 190, 190, 198, 198, 203, 203, 211, 211, 217, 217, 242, 242, 247, 247], "q = (1/2, 1/2, 1/2)": [59, 66, 79, 81, 83, 85, 88, 92, 94, 99, 107, 108, 111, 123, 124, 131, 133, 138, 138, 146, 149, 154, 157, 160, 165, 172, 175, 180, 184, 190, 194, 199, 201, 206, 210, 213, 225, 229, 238, 247, 248, 251], "q = (0, 0, 1) ≡ (1, 1, 0)": [62, 62, 67, 67, 74, 74, 81, 81, 86, 86, 114, 114, 116, 116, 125, 125, 139, 139, 141, 141, 158, 158, 167, 167, 170, 170, 184, 184, 191, 191, 192, 192, 205, 205, 206, 206, 214, 214, 244, 244, 250, 250]}, "dispersion_cm-1": {"(ζ, 0, 0)": {"ζ = 0": [0, 0, 0, 72, 73, 75, 89, 93, 96, 97, 102, 104, 112, 118, 133, 134, 138, 139, 140, 145, 148, 150, 161, 165, 173, 177, 181, 187, 189, 193, 194, 200, 200, 206, 211, 212, 219, 221, 240, 241, 247, 252], "ζ = 1/2*": [30, 32, 52, 73, 74, 76, 80, 87, 94, 97, 100, 106, 114, 119, 125, 127, 138, 139, 144, 147, 154, 155, 160, 167, 174, 177, 182, 183, 187, 193, 194, 200, 200, 208, 209, 212, 218, 219, 240, 242, 245, 251], "ζ = 1": [54, 54, 60, 60, 78, 78, 82, 82, 94, 94, 103, 103, 118, 118, 122, 122, 138, 138, 141, 141, 157, 157, 169, 169, 172, 172, 183, 183, 190, 190, 198, 198, 203, 203, 211, 211, 217, 217, 242, 242, 247, 247]}, "(0, ζ, 0)": {"ζ = 0": [0, 0, 0, 72, 73, 74, 91, 93, 96, 97, 102, 104, 112, 118, 133, 134, 137, 139, 140, 143, 145, 148, 165, 165, 173, 176, 177, 181, 187, 189, 194, 194, 200, 205, 212, 219, 221, 234, 240, 247, 249, 249], "ζ = 1/2*": [26, 27, 47, 64, 67, 78, 91, 93, 98, 99, 102, 103, 109, 117, 129, 131, 133, 139, 142, 142, 148, 153, 161, 166, 174, 175, 176, 181, 184, 189, 193, 196, 203, 207, 213, 218, 222, 233, 241, 245, 249, 250], "ζ = 1": [46, 46, 53, 53, 84, 84, 87, 87, 98, 98, 103, 103, 104, 104, 127, 127, 137, 137, 146, 146, 147, 147, 165, 165, 172, 172, 178, 178, 186, 186, 195, 195, 210, 210, 212, 212, 229, 229, 243, 243, 249, 249]}, "(0, 0, ζ)": {"ζ = 0": [0, 0, 0, 72, 73, 74, 89, 93, 96, 97, 104, 105, 112, 118, 133, 134, 137, 139, 140, 143, 147, 148, 161, 165, 174, 176, 178, 181, 187, 189, 193, 200, 200, 211, 212, 219, 219, 231, 240, 241, 248, 249], "ζ = 1/2*": [60, 61, 77, 81, 85, 87, 87, 92, 94, 100, 107, 107, 111, 120, 125, 130, 136, 138, 138, 144, 150, 152, 160, 165, 165, 166, 176, 183, 189, 192, 195, 199, 202, 203, 206, 215, 223, 226, 242, 245, 248, 249], "ζ = 1": [62, 62, 67, 67, 74, 74, 81, 81, 86, 86, 114, 114, 116, 116, 125, 125, 139, 139, 141, 141, 158, 158, 167, 167, 170, 170, 184, 184, 191, 191, 192, 192, 205, 205, 206, 206, 214, 214, 244, 244, 250, 250]}}, "density_of_states": {"bin_width_cm-1": 20, "percent_of_modes": [0, 1, 3, 8, 12, 9, 11, 10, 11, 13, 10, 5, 9]}, "mean_frequency_cm-1": 152, "mean_frequency_by_element_cm-1": {"Ca": 169, "As": 139}, "debye_temperature_of_the_mean_frequency_K": 292, "widest_gap_cm-1": 0, "zero_point_energy_meV_per_atom": 28.3, "vibrational_free_energy_meV_per_atom": {"50 K": 28, "100 K": 24, "200 K": 3, "298 K": -28, "600 K": -168, "1000 K": -414}, "vibrational_entropy_J_per_K_mol_atoms": {"50 K": 3.7, "100 K": 12.2, "200 K": 26.1, "298 K": 35.3, "600 K": 52.3, "1000 K": 65.0}, "isochoric_heat_capacity_J_per_K_mol_atoms": {"50 K": 7.8, "100 K": 16.8, "200 K": 22.4, "298 K": 23.7, "600 K": 24.6, "1000 K": 24.8}, "isochoric_specific_heat_at_298_K_J_per_g_K": 0.395, "mean_on_site_force_constant_N_per_m": {"Ca": 73, "As": 101}, "rms_displacement_along_one_axis_at_298_K_Å": {"Ca": 0.102, "As": 0.1}, "rms_displacement_along_one_axis_at_0_K_Å": {"Ca": 0.053, "As": 0.045}, "rms_displacement_by_axis_at_298_K_Å": {"Ca": {"a": 0.105, "b": 0.099, "c": 0.104}, "As": {"a": 0.106, "b": 0.097, "c": 0.097}}}, "structure": {"cell": {"a": 14.242, "b": 16.889, "c": 5.686}, "sites": [["Ca", "8a", 0, 0, 0], ["Ca", "16b", 0.0045, 0.1669, 0.4563], ["As", "16b", 0.0831, 0.3312, 0.4636], ["As", "16b", 0.0889, 0.4949, 0.0034]], "relaxed_in": "r²SCAN+rVV10", "starting_structure": "a calculated one, made by putting other elements into a structure from the Materials Project or the Crystallography Open Database and relaxing it with the learned potential PET-OMat"}, "ground_state": {"method": "r²SCAN+rVV10", "program": "dft", "energy_above_hull_meV_per_atom": 3, "magnetic_order": "none"}, "notes_on_the_results": {"notes": ["The zone's boundary is listed only where a wave doubles the cell. The softest mode there has 79% of its kinetic energy on As and 21% on Ca. As moves furthest.", "The spectrum has no gap wider than 6 cm⁻¹.", "The remaining notes are on the crystal's structure and ground state.", "At its size, the gap in r²SCAN+rVV10 is typically 20 to 40% too narrow, by our tests, and can be under half the real one."]}, "run_times": {"this_property": ["r²SCAN+rVV10 single point, 98 runs: from 15 s (14 atoms, 192 k-points) to 2.5 min (28 atoms, 96 k-points) on 16 vCPUs, summing to 98 min.", "r²SCAN DFPT permittivity and Born charges with their ground state (14 atoms, 81 k-points, 375-point k-mesh for the density and further k-points of its own for the field's response): 3.6 min on 16 vCPUs (Intel Xeon).", "phonopy, phonon spectrum and thermal properties from given force constants (14 atoms): 6 s on 4 vCPUs (AMD EPYC).", "phonopy, phonon density of states from given force constants (14 atoms): 4 s on 4 vCPUs (AMD EPYC).", "phonopy, phonon dispersion from given force constants (14 atoms): 2 s on 4 vCPUs (AMD EPYC).", "Together these used 27 vCPU-hours."]}}